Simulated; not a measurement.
{"formula": "CeHPo", "space_group": "P-6m2", "property": "effective masses", "method": {"name": "r²SCAN without spin–orbit coupling or phonons, as the bare bands' conductivity masses, averaged over each edge's carriers at 300 K", "program": "Our DFT code and BoltzTraP2 26.3.1"}, "notes": ["A carrier's mass is the harmonic mean over directions.", "The distance to the next band is the least at one k-point, among the states within 0.1 eV of the edge.", "The masses are averaged over magnetic domains.", "Spin–orbit coupling on its heavy atoms can change the masses markedly.", "The moments are held in their order, which a real crystal may have lost at 300 K. Another order, even of nearly the same energy, can halve or double a heavy mass.", "The magnetic cell is 4 times as large as the crystal's primitive cell. That folds the bands, so the next band can be the same one, brought from another wavevector.", "The remaining notes are on the crystal's structure and ground state.", "Nearly all the compounds of Po from which the hull is built are copies of like elements' compounds, so a missing competing phase is likelier than usual.", "r²SCAN leaves the 4f electron of trivalent Ce at the Fermi level, which can make an insulator a metal. A partly filled 4f shell has several states in r²SCAN, and a calculation can end in one that is up to 0.1 eV per atom above the lowest.", "Beside the open 4f shell of trivalent Ce, Eu or Yb, the gap in r²SCAN usually opens at the 4f levels, and was 4 to 8 times too narrow in our tests on five oxides.", "r²SCAN can choose the wrong magnetic order, or give one to a crystal that really has none."], "caution": "Some of these results are doubtful; see the notes after them.", "values": {"electron_mass_mₑ": 11, "electron_masses_by_direction_mₑ": {"in the ab plane": 18, "along c": 6.5}, "electron_density_of_states_mass_mₑ": 6.3, "effective_density_of_conduction_states_at_300_K_per_cm3": 4e+20, "distance_to_the_next_conduction_band_of_its_spin_eV": 0.0, "hole_mass_mₑ": 10, "hole_masses_by_direction_mₑ": {"in the ab plane": 28, "along c": 4.5}, "hole_density_of_states_mass_mₑ": 8.3, "effective_density_of_valence_states_at_300_K_per_cm3": 6e+20, "distance_to_the_next_valence_band_of_its_spin_eV": 0.0}, "structure": {"cell": {"a": 4.235, "c": 4.529}, "sites": [["Ce", "1a", 0, 0, 0], ["H", "1c", "1/3", "2/3", 0], ["Po", "1f", "2/3", "1/3", 0.5]], "relaxed_in": "r²SCAN", "starting_structure": "a guess, made by putting other elements into another crystal's structure, with its cell estimated from like compounds, by learned potentials and a fit to DFT's volumes"}, "ground_state": {"method": "r²SCAN", "program": "our DFT code", "energy_above_hull_meV_per_atom": 0, "magnetic_order": "antiferromagnetic", "kind_of_order_is_decided_in_this_method": false}, "repeats": [{"of": "a calculation of effective masses", "report": ["Carrier masses, on the structure that our DFT code relaxed, by BoltzTraP2 on VASP's bands in r²SCAN without spin–orbit coupling, whose gap is 0.22 eV. They are averaged over the carriers in all of a band edge's valleys at 300 K, with one relaxation time, and over magnetic domains.", "Electrons: 18.2 mₑ in the ab plane and 11.0 along c, with a harmonic mean of 14.9. Their density-of-states mass, with all bands and valleys, is 15.2 mₑ. At the edge's own wavevector, the next band of its spin lies 0.16 eV higher. Among the states within 0.1 eV of the edge, that vertical distance falls to zero.", "Holes: 12.7 mₑ in the ab plane and 6.41 along c, with a harmonic mean of 9.56. Their density-of-states mass, with all bands and valleys, is 7.75 mₑ. At the edge's own wavevector, the next band of its spin lies 0.22 eV lower. Among the states within 0.1 eV of the edge, that vertical distance falls to about 0.03 eV.", "The magnetic cell is 4 times as large as the crystal's primitive cell. That folds the bands, so the next band can be the same one, brought from another wavevector.", "Each run chooses its own uniform k-mesh, which here has 200 points, so part of any difference from another run may be the mesh's.", "A check of the slopes at some points suggests that the interpolation makes the electrons about 12% too heavy."], "run_times": {"this_calculation": ["BoltzTraP2, band interpolation and Boltzmann transport (12 atoms, 22 bands, 204 irreducible k-points): 15 s on 4 vCPUs (AMD EPYC)."]}}], "notes_on_the_results": {"notes": ["HSE06 puts a band edge in another valley, so the masses may differ from these.", "The gap of these bands, 0.71 eV, is well under HSE06's, 2.18, so their edges may be other states than the real ones, or have other shapes.", "The conduction band may be cerium's 4f, which r²SCAN misplaces.", "The remaining notes are on the crystal's structure and ground state.", "Four compounds that might be among its lowest competing phases went uncalculated, so the energy above the hull may be too low.", "The magnetic order is undecided, since the states that were compared may fill their orbitals differently."], "on_the_method": {"known_error": "We have no test on magnets or on bands as narrow as its electrons' and holes', whose masses depend strongly on the functional, and whose real carriers often hop as small polarons."}}, "run_times": {"this_property": ["Our DFT code, r²SCAN single point with band energies, 5 runs (12 atoms, 144 k-points, spin-polarised): from 79 s (bands at 23 k-points) to 4.2 min (bands at 320 k-points) on 16 vCPUs, summing to 11 min.", "BoltzTraP2, band interpolation and Boltzmann transport (12 atoms, 18 bands, 124 irreducible k-points): 6 s on 4 vCPUs (AMD EPYC).", "Together these used 2.8 vCPU-hours."]}}